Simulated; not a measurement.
{"property": "formation energy and charge levels of a defect in a 2D semiconductor or insulator", "host": "monolayer MoS₂ (2H) under 2% biaxial compression", "formula": "MoS2", "defect": "an adatom of Cu", "symbol": "Cu_ad", "series": ["Adatoms on monolayer MoS₂ under 2% biaxial compression, with what is put in changing", "Cu_ad in monolayer MoS₂, with the biaxial strain changing"], "method": "Plane-wave PAW DFT in our DFT code, on a free-standing monolayer that repeats only in its plane, with no symmetry and no vibrations. r²SCAN+rVV10 made 75 rough relaxations in a cell of 48 sites at one k-point, from different sites, remade bonds, random moves and net spins, and from the lowest neutral shapes among 120 relaxations in a learned potential. The search had no starts from the learned potential PET-MAD. In 3,051 other cases its starts gave a neutral form over 0.1 eV (4% of a typical gap) below the other first starts' in 1.0%, and such a form of another defect in 2.4%. That test covered only neutral states. r²SCAN+rVV10 relaxed the lowest few at each charge in the main cell of 108 sites at Γ, and HSE06, which has no dispersion here, relaxed the lowest few of those, and each charge's shape at the next. r²SCAN+rVV10 also tried HSE06's lowest. rev-vdW-DF2 relaxed only r²SCAN+rVV10's lowest, or failing that HSE06's. Each of these three functionals has its own lattice, which is strained and held. Forces were brought under 0.025 eV/Å. The charges from −2 to +2 were tried. The screened hybrid is a single point on HSE06's structure. It is r²SCAN with a share of exact exchange that follows the sheet's calculated screening, from 6% at short range to 100% at long range. Spin–orbit coupling is only in the values that name it, which are single points with any moment along the normal. Each listed charge's lowest state in the main cell was tested by our DFT code's search for lower electronic states. A charged cell is corrected to a lone defect by our own form of the dielectric-slab correction (after Komsa and others, Phys. Rev. X 4, 031044), with r²SCAN+rVV10's static polarisabilities and the far atoms' potentials.", "lab_check_and_known_error": "This kind missed its lab check for levels, sites and ionisation energies, and passed it for the type of doping. The levels were measured by tunnelling in Mo and W dichalcogenides on substrates, while these sheets are free, and are themselves uncertain by 0.1 to 0.35 eV. With spin–orbit shifts added, HSE06's one-electron levels missed 21 measured depths by 0.30 eV on average (14% of the gap, against a mark of 10%), mostly by being shallower, and ordered 87% of clearly different pairs rightly. Its charge transition levels missed 12 by 0.29 eV (15%), the screened hybrid's by 0.27 (14%), and both ordered only 55% rightly. HSE06 had the measured type of doping in 24 of 26 cases, and the site, shape or spin in 10 of 14, some of them measured on thicker crystals, and two hosts' ionisation energies missed by 3% on average. Before doubtful measurements were set aside those were 25 of 29, 10 of 15 and, for three hosts, 6%. No formation energy was checked against a measurement. In r²SCAN+rVV10, and mostly in Mo and W dichalcogenides, a cell about twice as large moved formation energies and levels by 0.02 eV on average (under 1% of the mean energy or gap), though a shallow carrier's can move by 0.2. In that functional VASP repeated 49 formation energies to 0.02 eV on average (0.7% of their mean size), and 99 levels to under 0.01 eV (0.3% of the gap). In 59 cases from across this kind, a search with three times the starts found an HSE06 state that was over 0.1 eV lower (4% of a typical gap) at 10 of 195 charges, by up to 0.85 eV, though at none in a Mo or W dichalcogenide.", "definitions": "A defect counts as named while its guests stay near their sites and no other atom leaves its own by most of a bond. Other defects of the same atoms, such as swaps, weren't searched in full. Charge transition levels are thermodynamic, between the lowest shapes and spins found at each charge, and include the weakly screened energy of charging a sheet in vacuum. Of the band gaps, only the screened hybrid's and G₀W₀'s have that energy too, so a level just beyond another method's edge (a negative depth) can be inside a free sheet's gap. The screened hybrid's depths can be a few tenths of an eV too large, as its gap is mostly wider than G₀W₀'s and lacks spin–orbit coupling. A substrate or a dielectric would narrow the gap, and make donors and acceptors shallower. A carrier spreads over the cell if its mean weight on the outer half of the atoms is over 60% of that on all. A charge that is only such a carrier isn't counted, and a method that doesn't hold a charge has no value for its levels. A defect that is positive at mid-gap acts as a donor, and one that is negative as an acceptor, while a neutral one may still be a deep trap. There two charges are given where a level lies within 0.1 eV, and a neutral defect's spread carrier counts as given up. The screening length is 2π times the in-plane polarisability. One-electron levels are Kohn–Sham eigenvalues above that method's valence band, aligned by the far atoms with no charge correction. They're among the ten bands on either side of the last filled one, less those that spread over the cell. Without spin or spin–orbit coupling each holds two electrons. HSE06's solid reservoirs have r²SCAN+rVV10's cells, which are scaled to its own minimum unless they hold layers, chains or molecules. In a limit that is rich in one of the host's elements, the monolayer sets the other's, and no further compound is considered. A method in which the monolayer is unstable against its elements has no such limits. Heights count from the bent sheet, and nearest atoms are in Å from the defect's middle, with z along the normal. Moments are Hirshfeld's. A small v is a vacancy.", "notes": ["Cu_ad(-1) is counted, in r²SCAN+rVV10 and the runs that start from it, with another shape. There: One Cu lies 1.36 Å beyond the sheet's outer plane of atoms, in line with a site of Mo along the normal, with 3 S at 2.24 Å and 1 Mo at 2.92 Å.", "At the charge +2, r²SCAN+rVV10 didn't hold a further hole at the defect.", "At the charge -2, r²SCAN+rVV10 didn't hold a further electron at the defect."], "host_values": {"lattice_constants_Å": {"HSE06": [3.087], "r²SCAN+rVV10": [3.109], "rev-vdW-DF2": [3.107]}, "bonds_in_HSE06_Å": {"Mo–S": [2.37]}, "band_gap_eV": {"HSE06": 2.5, "screened hybrid": 3.01, "r²SCAN+rVV10": 2.03, "rev-vdW-DF2": 1.81, "r²SCAN+rVV10 with spin–orbit coupling": 1.92}, "valence_band_from_the_vacuum_eV": {"HSE06": -6.28, "screened hybrid": -6.58, "r²SCAN+rVV10": -6.1, "rev-vdW-DF2": -6.07, "r²SCAN+rVV10 with spin–orbit coupling": -6.03}, "static_screening_length_in_r²SCAN+rVV10_Å": 41.1, "formation_energy_eV_per_formula_unit": {"HSE06": -2.88, "r²SCAN+rVV10": -2.73, "rev-vdW-DF2": -2.64}}, "formation_energy_when_neutral_eV": {"from fcc Cu": {"HSE06": 2.22, "r²SCAN+rVV10": 2.42, "rev-vdW-DF2": 2.24}}, "energy_released_as_the_free_neutral_atom_joins_the_sheet_eV": {"HSE06": 0.86, "r²SCAN+rVV10": 1.72, "rev-vdW-DF2": 1.36}, "charge_with_the_Fermi_level_at_mid_gap": {"HSE06": "+1", "screened hybrid": "+1", "r²SCAN+rVV10": "+1", "rev-vdW-DF2": "+1 or 0"}, "charges_stable_within_the_gap": {"HSE06": [1, 0], "screened hybrid": [1, 0, -1]}, "charge_transition_levels": [{"transition": "(+1/0)", "from_the_vacuum_eV": {"HSE06": -4.75, "screened hybrid": -4.86, "r²SCAN+rVV10": -4.92, "rev-vdW-DF2": -5.11, "r²SCAN+rVV10 with spin–orbit coupling": -4.93}, "above_the_valence_band_eV": {"HSE06": 1.53, "screened hybrid": 1.71, "r²SCAN+rVV10": 1.18, "rev-vdW-DF2": 0.96, "r²SCAN+rVV10 with spin–orbit coupling": 1.1}, "below_the_conduction_band_eV": {"HSE06": 0.97, "screened hybrid": 1.3, "r²SCAN+rVV10": 0.85, "rev-vdW-DF2": 0.85, "r²SCAN+rVV10 with spin–orbit coupling": 0.82}}, {"transition": "(0/-1)", "caution": "Some of these results are doubtful; see the notes after them.", "from_the_vacuum_eV": {"HSE06": -3.77, "screened hybrid": -3.8, "r²SCAN+rVV10": -3.92, "rev-vdW-DF2": -4.15, "r²SCAN+rVV10 with spin–orbit coupling": -3.92}, "above_the_valence_band_eV": {"HSE06": 2.52, "screened hybrid": 2.78, "r²SCAN+rVV10": 2.19, "rev-vdW-DF2": 1.92, "r²SCAN+rVV10 with spin–orbit coupling": 2.11}, "below_the_conduction_band_eV": {"HSE06": -0.02, "screened hybrid": 0.24, "r²SCAN+rVV10": -0.16, "rev-vdW-DF2": -0.11, "r²SCAN+rVV10 with spin–orbit coupling": -0.19}, "notes_on_the_results": {"caution": ["At the charge -1, r²SCAN+rVV10 has another shape or spin than HSE06, and rev-vdW-DF2 starts from that."]}}], "agreement_of_the_methods": "HSE06, r²SCAN+rVV10 and rev-vdW-DF2 agree on the sign of the formation energy from the elements, and span 0.20 eV, or 8% of the largest. HSE06, screened hybrid, r²SCAN+rVV10 and rev-vdW-DF2 agree on its charge at mid-gap, though a level lies close to there. From the vacuum, the 4 functionals' (+1/0) levels span 0.36 eV, or 14% of HSE06's gap. From the vacuum, the 4 functionals' (0/-1) levels span 0.38 eV, or 15% of HSE06's gap.", "states": [{"charge": 1, "method": "HSE06", "net_spin_μB": 0, "structure": "One Cu lies 1.31 Å beyond the sheet's outer plane of atoms, in line with a site of Mo along the normal, with 3 S at 2.26 Å and 1 Mo at 2.85 Å.", "Bader_charges_e": ["Cu +0.61"], "one_electron_levels_in_the_gap_eV": {"HSE06": ["2.06: empty, 42% on Mo, 35% on S, 23% on Cu"], "r²SCAN+rVV10 with spin–orbit coupling": ["1.51 (×2): empty", "1.85 (×2): empty", "1.91 (×2): empty"]}, "charge_correction_eV": 0.89, "nearest_atoms": ["Cu 0.00 0.00 2.92", "S 0.00 1.86 1.63", "S 1.61 -0.93 1.63", "S -1.61 -0.93 1.63", "Mo 0.00 0.00 0.07"]}, {"charge": 0, "method": "HSE06", "net_spin_μB": 1, "structure": "One Cu lies 1.42 Å beyond the sheet's outer plane of atoms, in line with a site of Mo along the normal, with 3 S at 2.29 Å and 1 Mo at 2.97 Å.", "largest_moments_μB": ["Mo 0.25", "Cu 0.24"], "Bader_charges_e": ["Cu +0.42"], "one_electron_levels_in_the_gap_eV": {"HSE06": ["1.76: up, filled, 43% on Mo, 34% on S, 24% on Cu", "2.32: down, empty, 44% on Mo, 41% on S, 15% on Cu"], "r²SCAN+rVV10 with spin–orbit coupling": ["1.46: filled", "1.79: empty"]}, "nearest_atoms": ["Cu 0.00 0.00 3.02", "S -1.58 -0.91 1.64", "S 0.00 1.83 1.64", "S 1.58 -0.91 1.64", "Mo 0.00 0.00 0.05"], "next_states_found": [{"higher_by_eV": {"HSE06": 0.1}, "net_spin_μB": 1, "structure": "One Cu lies 1.62 Å beyond the sheet's outer plane of atoms, in a hollow, with 3 S at 2.39 Å."}]}, {"charge": -1, "method": "HSE06", "net_spin_μB": 0, "structure": "One Cu lies 1.68 Å beyond the sheet's outer plane of atoms, in a hollow, with 3 S at 2.40 Å.", "Bader_charges_e": ["Cu +0.24"], "one_electron_levels_in_the_gap_eV": {"HSE06": ["1.87: filled, 41% on Mo, 37% on S, 22% on Cu"], "r²SCAN+rVV10 with spin–orbit coupling": ["1.65 (×2): filled"]}, "charge_correction_eV": 0.77, "nearest_atoms": ["Cu 0.00 0.00 3.29", "S 0.00 -1.77 1.67", "S 1.53 0.88 1.67", "S -1.53 0.88 1.67", "Mo 1.53 -0.88 0.06", "Mo -1.53 -0.88 0.06", "Mo 0.00 1.77 0.06"], "next_states_found": [{"higher_by_eV": {"HSE06": 0.05}, "net_spin_μB": 0, "structure": "One Cu lies 1.56 Å beyond the sheet's outer plane of atoms, in line with a site of Mo along the normal, with 3 S at 2.34 Å and 1 Mo at 3.11 Å."}]}], "lowest_neutral_shapes_of_the_search": [{"method": "r²SCAN+rVV10, roughly, in the small cell", "above_the_lowest_eV": 0.0, "net_spin_μB": 1, "structure": "One Cu lies 1.27 Å beyond the sheet's outer plane of atoms, in line with a site of Mo along the normal, with 3 S at 2.22 Å and 1 Mo at 2.83 Å."}, {"method": "r²SCAN+rVV10, roughly, in the small cell", "above_the_lowest_eV": 0.17, "net_spin_μB": 1, "structure": "One Cu lies 1.43 Å beyond the sheet's outer plane of atoms, in a hollow, with 3 S at 2.28 Å."}], "run_times": ["r²SCAN+rVV10 single point in our DFT code (48 atoms): 12 s on 4 vCPUs (AMD EPYC).", "r²SCAN+rVV10 rough relaxations of the search, up to eight in turn, in our DFT code, 14 runs (49 atoms): 101 to 4,805 s each on 4 vCPUs (AMD EPYC 9755).", "relaxations with a learned potential, and not DFT (49 atoms): 4 s on one shared H100.", "r²SCAN+rVV10 single point in our DFT code, 5 runs (108 to 109 atoms): 25 to 155 s each on 16 vCPUs (AMD EPYC, AMD EPYC 9755).", "r²SCAN+rVV10 relaxation in our DFT code, 8 runs (109 atoms): 68 to 232 s each on 16 vCPUs (AMD EPYC 9755).", "HSE06 single point in our DFT code (108 atoms): 11 s on one H200.", "HSE06 relaxation in our DFT code, 6 runs (109 atoms): 11 to 20 s each on one H100.", "HSE06 search for a lower electronic state in our DFT code, 5 runs (109 atoms): 31 to 44 s each on one H100.", "r²SCAN+rVV10 search for a lower electronic state in our DFT code, 4 runs (109 atoms): 319 to 640 s each on 16 vCPUs (AMD EPYC 9755).", "screened hybrid single point in our DFT code (108 atoms): 22 s on one H200.", "screened hybrid single point with a search for a lower electronic state in our DFT code, 3 runs (109 atoms): 32 to 74 s each on one H100.", "rev-vdW-DF2 single point in our DFT code (108 atoms): 20 s on 16 vCPUs (AMD EPYC).", "rev-vdW-DF2 relaxation with a search for a lower electronic state in our DFT code, 3 runs (109 atoms): 95 to 358 s each on 16 vCPUs (AMD EPYC 9755).", "r²SCAN+rVV10 spin–orbit single point in our DFT code (108 atoms): 13 s on one H200.", "r²SCAN+rVV10 spin–orbit single point with a search for a lower electronic state in our DFT code, 3 runs (109 atoms): 17 to 30 s each on one H100."]}